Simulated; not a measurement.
{"formula": "KTcO4", "space_group": "I4_1/a", "property": "electric field gradients and quadrupole couplings", "method": {"name": "r²SCAN", "program": "dft", "known_error": "In our tests on 74 crystals, 83 quadrupole couplings of various elements lay typically 10% from the measured ones, and within 25% four times in five, though small ones can be far off."}, "notes": ["The gradients are for atoms at rest. Vzz is the tensor's principal value of largest size. A coupling is the size of eQVzz/h, for the isotope's tabulated quadrupole moment Q (Stone, IAEA, INDC(NDS)-0833, 2021).", "The remaining notes are on the crystal's structure and ground state.", "The gap in r²SCAN is typically 20 to 30% too narrow, by our tests."], "caution": "The crystal's structure or ground state is in some doubt; see the notes after the results.", "structure": {"origin_choice": 2, "cell": {"a": 5.657, "c": 12.62}, "sites": [["K", "4a", 0, 0.25, 0.125], ["Tc", "4b", 0, 0.25, 0.625], ["O", "16f", 0.1198, 0.0314, 0.7024]], "relaxed_in": "r²SCAN", "starting_structure": "a calculated one from the Materials Project"}, "values": {"sites": {"K": {"Vzz_1e21_V_per_m2": -0.8, "asymmetry": 0.0, "Vzz_axis": "along c", "isotope": "39K", "quadrupole_coupling_size_MHz": 1.17, "highest_NQR_line_MHz": 0.586}, "Tc": {"Vzz_1e21_V_per_m2": 1.57, "asymmetry": 0.0, "isotope": "99Tc", "quadrupole_coupling_size_MHz": 4.88, "highest_NQR_line_MHz": 0.814}, "O": {"Vzz_1e21_V_per_m2": 3.69, "asymmetry": 0.15, "isotope": "17O", "quadrupole_coupling_size_MHz": 2.28, "highest_NQR_line_MHz": 0.681}}}, "ground_state": {"method": "r²SCAN", "program": "dft", "energy_above_hull_meV_per_atom": 0, "magnetic_order": "none"}, "notes_on_the_results": {"notes": ["The remaining notes are on the crystal's structure and ground state.", "Learned potentials relaxed some other structures of this formula and put them higher, and DFT didn't calculate them, so one may still be lower."]}, "run_times": {"this_property": ["r²SCAN single point with electric field gradients (12 atoms, 200 k-points): 8 s on 4 vCPUs (AMD EPYC)."]}}